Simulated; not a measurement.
{"formula": "PbAl2Ti2O8", "space_group": "P-3", "property": "refractive index and optical absorption", "method": {"name": "r²SCAN with spin–orbit coupling, by independent particles, with the shift that would give HSE06's gap without the coupling, and without excitons, local fields or phonons", "program": "dft", "known_error": "In our tests it missed 15 measured gaps of compounds of Tl, Pb or Bi by 0.4 eV on average, mostly too low, and eight refractive indices were 4% too high."}, "notes": ["Each transition is smeared by 0.1 eV, which limits how well an onset is placed.", "The onsets share the error of HSE06's gap. In our tests on 35 oxides of early transition metals to which it gave over 4 eV, HSE06's gap was always wider than the measured one, mostly an edge of absorption, by 1.0 eV on average.", "The remaining notes are on the crystal's structure and ground state.", "In a wide-gap oxide of Ti, V, Nb, Ta, Mo or W, the gap in r²SCAN is typically 0 to 15% below the measured edge of absorption, by our tests.", "With spin–orbit coupling a gap in r²SCAN is usually too narrow, so it needn't be nearer the real one than the gap without."], "structure": {"cell": {"a": 5.474, "c": 7.727}, "sites": [["Pb", "1a", 0, 0, 0], ["Al", "2d", "1/3", "2/3", 0.272], ["Ti", "2d", "1/3", "2/3", 0.7235], ["O", "2d", "1/3", "2/3", 0.4966], ["O", "6g", 0.0069, 0.3928, 0.1945]], "relaxed_in": "r²SCAN", "starting_structure": "a calculated one, made by putting other elements into a structure from the Materials Project or the Crystallography Open Database and relaxing it with the learned potential PET-OMat"}, "values": {"refractive_index_at_long_wavelengths": 1.85, "electronic_permittivity": 3.43, "refractive_index_at_589_nm": 1.89, "refractive_index_at_589_nm_by_polarisation": {"across c": 1.88, "along c": 1.92}, "birefringence_at_long_wavelengths": 0.041, "birefringence_at_589_nm": 0.047, "abbe_number": 30, "onset_of_direct_absorption_at_1_per_μm_eV": 5.32, "onset_above_band_gap_eV": 0.01, "onset_of_direct_absorption_at_10_per_μm_eV": 5.32, "direct_absorption_at_589_nm_per_μm": 0, "efficiency_of_an_ideal_solar_cell_0.5_μm_thick_by_direct_absorption_percent": 0.0}, "ground_state": {"method": "r²SCAN", "program": "dft", "energy_above_hull_meV_per_atom": 86, "magnetic_order": "none"}, "notes_on_the_results": {"notes": ["Every transition is moved up by 0.93 eV, which without the coupling would make the least direct gap 5.71 eV, as in HSE06. The coupling narrows r²SCAN's least direct gap by 0.39 eV, to 4.39 eV, which the shift makes 5.32 eV. It narrows r²SCAN's band gap by 0.35 eV, and the same change turns the 5.65 eV in HSE06 into 5.31 eV.", "Up to 12 eV, the mean ε₂, smoothed by 0.1 eV, has peaks of 4.7 at 6.7 eV, 5.6 at 7.7 eV and 1.7 at 11.6 eV.", "Without the coupling, by the same functional and shift, absorption would reach 1 per μm at 5.71 eV, which is 0.06 eV above its band gap of 5.65 eV; the index at 589 nm would be 1.88; the Abbe number would be 31.8; a film's efficiency would be 0.0%.", "HSE06's own gap with the coupling is 5.17 eV, where this spectrum takes 5.31."]}, "run_times": {"this_property": ["r²SCAN single point, 2 runs (13 atoms): 5 s (48 k-points) and 12 s (192 k-points) on 4 vCPUs (Intel Xeon).", "HSE06 single point with band energies (13 atoms, 24 k-points, bands at 1 k-point): 7 s on 16 vCPUs (AMD EPYC).", "r²SCAN+SOC single point with band energies (13 atoms, 48 k-points, with a search for the band edges over many further k-points): 11 s on 16 vCPUs (Intel Xeon).", "r²SCAN+SOC single point with independent-particle optics (13 atoms, 144 k-points, 3,888-point k-mesh for the optics, 196 bands): 5.2 min on 16 vCPUs (AMD EPYC).", "r²SCAN single point with independent-particle optics (13 atoms, 144 k-points, 3,888-point k-mesh for the optics, 98 bands): 38 s on 16 vCPUs (AMD EPYC).", "r²SCAN single point with independent-particle optics (13 atoms, 81 k-points, 98 bands, k·p interpolation between the k-points): 21 s on 4 vCPUs (AMD EPYC).", "Together these used 1.7 vCPU-hours."]}}